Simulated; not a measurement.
{"formula": "Zr2PdH2", "space_group": "I4/mmm", "property": "orbital make-up of the electronic states", "method": {"name": "r²SCAN, with Löwdin's projections of the states", "program": "our DFT code", "known_error": "In our tests on 61 crystals, our DFT code and VASP agreed within 0.05 eV on a centre and 1 point on a share nine times in ten, but another choice of orbitals often changes a share by 10 to 60% of itself, and typically moves a centre by 0.1 eV, or by 0.3 for an early metal's d and 0.7 for a metal's p."}, "notes": ["Our DFT code projects the states on free atoms' orbitals, made orthogonal by Löwdin's method, and our own script averages over energy, so counts and shares are approximate.", "A shell's centre is the mean energy of the middle 80% of its filled states, over all its element's atoms, and its marks are the means around their 10% and 90% points. Its count includes its share of the bonds, so a formally empty shell has one too.", "Energies are from the Fermi level, and states are counted down to −12 eV, or −17 for Zr 4d. A shell may have gaps between its marks, so its centre is a mean and needn't be a level. Weight in a distant band can pull a mark far out, and the centre too.", "Densities of states are of both spins, and are converged to about 5%, except beside narrow peaks and in dips. Those at the Fermi level are averaged over about 0.1 eV, so beside a steep edge they take in its tail.", "The rest of the states lies in shells that aren't named, such as most elements' outer s, or in no orbital, as between the atoms. Most metals' empty p shells aren't projected on, so their neighbours' counts and shares take in part of that weight."], "values": {"filled_shells": {"Zr 4d": {"electrons_per_atom": 3.0, "centre_eV": -2.67, "lower_mark_eV": -6.2, "upper_mark_eV": -0.3}, "Pd 4d": {"electrons_per_atom": 9.2, "centre_eV": -3.83, "lower_mark_eV": -4.6, "upper_mark_eV": -2.6}, "H 1s": {"electrons_per_atom": 1.1, "centre_eV": -6.22, "lower_mark_eV": -8.0, "upper_mark_eV": -3.9}}, "states_at_the_fermi_level_per_eV_per_atom": 0.68, "mean_states_per_eV_per_atom_in_ranges_from_the_fermi_level": {"−1.5 to 0 eV": 0.45, "−0.3 to 0 eV": 0.65, "0 to 0.3 eV": 0.65, "0 to 1.5 eV": 0.58}, "shares_at_the_fermi_level_percent": {"Zr 4d": 76, "Pd 4d": 10, "H 1s": 3, "the rest": 11}, "states_at_the_fermi_level_per_eV_per_atom_of_its_element": {"Zr 4d": 1.28, "Pd 4d": 0.35, "H 1s": 0.046}}, "structure": {"cell": {"a": 3.216, "c": 12.487}, "sites": [["Zr", "4e", 0, 0, 0.3574], ["Pd", "2a", 0, 0, 0], ["H", "4d", 0, 0.5, 0.25]], "relaxed_in": "r²SCAN", "starting_structure": "a calculated one from the Materials Project"}, "ground_state": {"method": "r²SCAN", "program": "our DFT code", "energy_above_hull_meV_per_atom": 61, "magnetic_order": "none"}, "notes_on_the_results": {"notes": ["Within 1.5 eV of the Fermi level the density of states, per eV and atom and averaged over about 0.1 eV, is highest (0.79) at the upper end of that range. Within 1.5 eV of the Fermi level it is lowest (0.27) at −1.15 eV."]}, "run_times": {"this_property": ["Our DFT code, r²SCAN single point with density of states (5 atoms, 11×11×11 k-mesh, 21×21×21 k-mesh for the density of states): 9 s on 16 vCPUs (AMD EPYC)."]}}